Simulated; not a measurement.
{"formula": "LaCuTeS", "space_group": "P2_1/c", "property": "Seebeck coefficient against doping and temperature", "of": {"carriers": "electrons"}, "method": {"name": "Boltzmann equation at a constant relaxation time, on HSE06's bands with spin–orbit coupling, as our own script fitted them to its levels and r²SCAN's", "program": "The DFT code and BoltzTraP2 26.3.1", "known_error": "In our tests on 16 doped crystals with gaps under 1 eV in r²SCAN, it missed 66 measured coefficients by 20 μV/K in the median, and nine in ten by under 70."}, "notes": ["BoltzTraP2 interpolated the bands from 148 k-points that symmetry leaves distinct, and misses further points near the edges by about 1 meV.", "Each mass is that of one parabolic band with as many electrons and the same conductivity or Seebeck coefficient. Those are of the electrons alone, and count the undoped crystal's own among them.", "The values without an axis are for grains of all orientations side by side. In so low a symmetry the axes are the conductivity's principal ones, which are found anew at each doping and temperature.", "While one sign of carrier conducts, the coefficient depends on how the relaxation time changes with energy, and not on its length. The second set of values has scattering in proportion to the density of states, which in doped crystals missed measurements by more, nearly always falling short, and sometimes had the wrong sign.", "The highest power factor is sought among the dopings of 10¹⁷ to 10²¹ per cm³ that give the coefficient the carriers' own sign, and leave the Fermi level within 0.5 eV of the gap.", "Doping only moves the Fermi level in the static crystal's bands, which is crude at 10²¹ per cm³. Phonon drag and polarons are left out, and whether the crystal can be so doped or so heated isn't calculated.", "The remaining notes are on the crystal's structure and ground state.", "r²SCAN puts Cu's and Ag's filled d levels too high, so such a compound's gap is typically 0.6 to 1.1 eV too narrow, and can close.", "With spin–orbit coupling a gap in r²SCAN is usually too narrow, so it needn't be nearer the real one than the gap without."], "caution": "Some of these results are doubtful; see the notes after them.", "values": {"net_doping_per_cm3": [1e+18, 1e+19, 1e+20, 1e+21], "seebeck_coefficient_microvolt_per_K": {"300 K": [-417, -226, -78, -19], "600 K": [-512, -316, -141, -36], "900 K": [-518, -371, -187, -53]}, "seebeck_coefficient_with_scattering_by_density_of_states_microvolt_per_K": {"300 K": [-360, -174, -43, -8], "600 K": [-452, -258, -89, -8], "900 K": [-457, -309, -128, -10]}, "seebeck_coefficient_by_axis_microvolt_per_K": {"best conducting": {"300 K": [-414, -223, -74, -15], "600 K": [-506, -310, -134, -29], "900 K": [-528, -363, -178, -43]}, "second": {"300 K": [-422, -232, -84, -25], "600 K": [-522, -326, -151, -48], "900 K": [-518, -385, -201, -68]}, "third": {"300 K": [-419, -228, -85, -13], "600 K": [-522, -327, -154, -29], "900 K": [-446, -387, -203, -49]}}, "conductivity_over_relaxation_time_1e18_per_ohm_m_s": {"300 K": [0.068, 0.66, 5.8, 35], "600 K": [0.06, 0.59, 5.4, 34], "900 K": [0.058, 0.53, 5.0, 32]}, "conductivity_over_relaxation_time_by_axis_1e18_per_ohm_m_s": {"best conducting": {"300 K": [0.14, 1.3, 11, 58], "600 K": [0.12, 1.2, 10, 55], "900 K": [0.11, 1.0, 9.2, 52]}, "second": {"300 K": [0.052, 0.52, 4.8, 38], "600 K": [0.049, 0.49, 4.7, 38], "900 K": [0.051, 0.46, 4.5, 36]}, "third": {"300 K": [0.015, 0.15, 1.3, 9.8], "600 K": [0.014, 0.14, 1.3, 9.6], "900 K": [0.015, 0.13, 1.3, 9.2]}}, "undoped_seebeck_coefficient_microvolt_per_K": {"600 K": -112, "900 K": -84}, "undoped_seebeck_coefficient_with_scattering_by_density_of_states_microvolt_per_K": {"600 K": 4, "900 K": -68}, "undoped_seebeck_coefficient_by_axis_microvolt_per_K": {"best conducting": {"600 K": -351, "900 K": -248}, "second": {"600 K": 42, "900 K": 1}, "third": {"600 K": 404, "900 K": 289}}, "undoped_conductivity_over_relaxation_time_1e18_per_ohm_m_s": {"600 K": 0.00067, "900 K": 0.021}, "undoped_conductivity_over_relaxation_time_by_axis_1e18_per_ohm_m_s": {"best conducting": {"600 K": 0.0011, "900 K": 0.033}, "second": {"600 K": 0.00064, "900 K": 0.021}, "third": {"600 K": 0.0003, "900 K": 0.0097}}, "undoped_carriers_of_each_sign_per_cm3": {"600 K": 6200000000000000.0, "900 K": 2.2e+17}, "fermi_level_above_the_conduction_band_bottom_eV": {"300 K": [-0.06, 0.01, 0.12, 0.47], "600 K": [-0.18, -0.06, 0.1, 0.46], "900 K": [-0.32, -0.14, 0.07, 0.45]}, "conductivity_mass_in_electron_masses": {"300 K": [0.42, 0.42, 0.49, 0.8], "600 K": [0.47, 0.47, 0.52, 0.82], "900 K": [0.52, 0.53, 0.57, 0.87]}, "seebeck_mass_in_electron_masses": {"300 K": [0.55, 0.56, 0.58, 0.62], "600 K": [0.58, 0.58, 0.6, 0.6], "900 K": [0.6, 0.6, 0.61, 0.6]}, "highest_power_factor_over_relaxation_time_1e10_W_per_m_K2_s": {"300 K": 4.1, "600 K": 11, "900 K": 18}, "doping_at_that_power_factor_per_cm3": {"300 K": 3e+19, "600 K": 1e+20, "900 K": 2e+20}, "seebeck_coefficient_at_that_power_factor_microvolt_per_K": {"300 K": -139, "600 K": -141, "900 K": -147}, "gap_of_these_bands_eV": 0.87}, "structure": {"cell": {"a": 6.514, "b": 7.792, "c": 7.512, "beta": 94.69}, "sites": [["La", "4e", 0.1428, 0.0292, 0.2765], ["Cu", "4e", 0.4289, 0.6541, 0.4564], ["Te", "4e", 0.3805, 0.1088, 0.7228], ["S", "4e", 0.0948, 0.7277, 0.4999]], "relaxed_in": "r²SCAN", "starting_structure": "a measured one from the Crystallography Open Database"}, "ground_state": {"method": "r²SCAN", "program": "dft", "energy_above_hull_meV_per_atom": 0, "magnetic_order": "none"}, "notes_on_the_results": {"notes": ["The bands are r²SCAN's, corrected by a fit to HSE06's own levels at 36 k-points. Near the edges the fit misses a point that is left out of it by about 4 meV, on average.", "The bands have a gap of 0.87 eV, against a gap of 0.54 eV in r²SCAN with spin–orbit coupling. HSE06 was made self-consistent on a thin k-mesh, which can widen a narrow gap by about 0.05 eV. HSE06 places f bands only roughly, so these results would be unreliable if the narrow f bands of La lay near a band edge, which this calculation doesn't tell.", "Within 0.3 eV of their bottom, the conduction bands have minima at Γ (one valley).", "The undoped crystal's own electrons and holes change the coefficient by 10 μV/K or more up to 10¹⁸ per cm³ at 900 K, and the second set's often at heavier doping and lower temperature too. Those values hang on the gap, and on giving electrons and holes the same relaxation time.", "The undoped values hang on the gap, and the coefficient above all on the assumption that electrons and holes have the same relaxation time. At 600 K the two sets disagree even in its sign, so the bands alone don't settle it. At 600 K they hold only for a perfect crystal, since a real one's defects can outnumber so few carriers. At 300 K the gap is too wide for the sums to give them."]}, "run_times": {"this_property": ["r²SCAN+SOC single point with band energies, 5 runs (16 atoms, 54 k-points): from 25 s (bands at 6 k-points) to 85 s (bands at 66 k-points) on 16 vCPUs (AMD EPYC), summing to 4.2 min.", "Gaussian-process model of a hybrid's correction to the bands, 3 runs: 1 to 2 s each on 4 vCPUs (AMD EPYC), summing to 5 s.", "HSE06+SOC single point with band energies, 4 runs (16 atoms, 12 k-points, light settings): from 95 s (bands at 6 k-points) to 2.0 min (bands at 9 k-points) on 32 vCPUs (AMD EPYC), summing to 7.2 min.", "BoltzTraP2, band interpolation and Boltzmann transport (16 atoms, 7 bands, 148 irreducible k-points): 3 s on 4 vCPUs (AMD EPYC).", "BoltzTraP2, band interpolation and search for valleys (16 atoms, 7 bands, 148 irreducible k-points): 3 s on 4 vCPUs (AMD EPYC).", "Together these used 5.0 vCPU-hours."]}}